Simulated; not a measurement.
{"formula": "Sc2OSe2", "space_group": "Ibam", "property": "spin–orbit splittings at the band edges", "method": {"name": "r²SCAN with spin–orbit coupling", "program": "dft", "known_error": "In our tests on 11 semiconductors with no atom heavier than tellurium, r²SCAN's split-off energies were typically 5% under the measured ones (in Carrier and Wei, arXiv:cond-mat/0403409), while its gaps are usually too narrow, and its spin splittings have had only one test against measurement (Sakano et al., arXiv:1205.3005)."}, "notes": ["The bands, and so the gap, were made self-consistent with spin–orbit coupling, with no atom moved.", "The crystal has an inversion, which with time reversal keeps every level twofold, so no band's spins are split.", "Coordinates of k are in the reciprocal axes of the conventional cell."], "caution": "The crystal's structure or ground state is in some doubt; see the notes after the results.", "values": {"r²SCAN_gap_without_the_coupling_eV": 0.12, "r²SCAN_gap_with_the_coupling_eV": 0.1, "valence_top_at": "Γ", "conduction_bottom_at": "zone-boundary point k = (0, 1, 0)", "valence_spin_splitting_meV": 0, "valence_spin_splitting_coefficient_α_eV_Å": 0, "conduction_spin_splitting_meV": 0, "conduction_spin_splitting_coefficient_α_eV_Å": 0}, "structure": {"cell": {"a": 6.637, "b": 10.101, "c": 5.421}, "sites": [["Sc", "8j", 0.2045, 0.0918, 0], ["O", "4a", 0, 0, 0.25], ["Se", "8j", 0.1311, 0.3522, 0]], "relaxed_in": "r²SCAN", "starting_structure": "a calculated one from the Alexandria database"}, "ground_state": {"method": "r²SCAN", "program": "dft", "energy_above_hull_meV_per_atom": 118, "magnetic_order": "none"}, "notes_on_the_results": {"notes": ["Without the coupling, neither edge is a threefold level that lies clear of the other bands, so no split-off energy is given.", "The remaining notes are on the crystal's structure and ground state.", "Another structure of this formula, one from Alexandria in space group C2/m, lies 73 meV per atom below the crystal.", "In r²SCAN, a gap as narrow as this crystal's is often half the real one, or less."]}, "run_times": {"this_property": ["r²SCAN+SOC single point with band energies (10 atoms, 75 k-points, with a search for the band edges over many further k-points): 13 s on 16 vCPUs (Intel Xeon)."]}}